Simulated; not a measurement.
{"formula": "AgAuTe4", "space_group": "P2/c", "property": "optical response and colour of a metal", "method": {"name": "r²SCAN+rVV10", "program": "dft", "known_error": "In our tests on 21 metals, its reflectance near 633 nm missed the measured one by 4 percentage points in the median, but by 19 to 28 in copper, TiN and AuAl₂, and in an earlier test by 38 in VN."}, "notes": ["The spectrum is that of independent particles, without local fields or spin–orbit coupling. The free electrons' damping isn't calculated, but taken as 0.1 eV. The transitions between bands are smeared by 0.1 eV, and their lifetimes, which would smooth peaks and dips, are left out.", "A reflectance is a flat surface's at normal incidence, and the colour is that of its mirror reflection in daylight. They and ε are means over polarisations. The film is free-standing and has that mean ε, and the sunlight is AM1.5G. The sphere is far smaller than the wavelength, and a value for a range is a mean over photon energy. The dip is the lowest clear local minimum from 390 to 750 nm, and its place is only rough.", "The remaining notes are on the crystal's structure and ground state.", "r²SCAN+rVV10 puts Cu's and Ag's filled d levels too high, so such a compound's gap is typically 0.6 to 1.1 eV too narrow, and can close."], "caution": "Some of these results are doubtful; see the notes after them.", "values": {"unscreened_plasma_energy_of_free_electrons_eV": null, "polarisation_of_plasmon_and_onset": "none, as they are those of the mean ε", "lowest_plasmon_eV": null, "interband_onset_eV": null, "reflectance_percent": {"450 nm": 52, "550 nm": 56, "633 nm": 53, "650 nm": 52}, "permittivity_at_633_nm": {"ε1": 6.2, "ε2": 24}, "dip_in_reflectance": {"wavelength_nm": 660, "reflectance_percent": 52}, "interband_ε2": {"0.5 eV": 4.3, "0.75 eV": 13, "1 eV": 31, "1.25 eV": 38, "1.5 eV": 31, "2 eV": 25, "3 eV": 9.7, "5 eV": 6.8}, "colour_CIELAB": {"L*": 79, "a*": -3, "b*": 4, "C*": 5}, "sunlight_absorbed_by_an_opaque_piece_percent": 45, "daylight_through_a_10_nm_film_percent": 19, "width_of_hyperbolic_range_eV": 0.0, "absorption_of_a_small_sphere_in_water_um2_per_um3": {"400 to 700 nm": 17, "700 to 1350 nm": 3.6}, "mean_interband_ε2_from_800_to_2500_nm": 26}, "structure": {"cell": {"a": 8.928, "b": 4.51, "c": 10.204, "beta": 124.06}, "sites": [["Ag", "2e", 0, 0.0196, 0.25], ["Au", "2b", 0.5, 0.5, 0], ["Te", "4g", 0.2036, 0.4686, 0.2046], ["Te", "4g", 0.3071, 0.0992, 0.0453]], "relaxed_in": "r²SCAN+rVV10", "starting_structure": "a measured one from the Crystallography Open Database"}, "ground_state": {"method": "r²SCAN+rVV10", "program": "dft", "energy_above_hull_meV_per_atom": 0, "magnetic_order": "none"}, "notes_on_the_results": {"notes": ["In this method it is a semimetal, whose few free carriers depend on how the Fermi level is smeared. Their plasma energy comes out about 0.7 eV (0.8 at 50° from a, 0.7 at 16° from c and 0.5 along b), which is too rough to count as a value, and the plasmon gets none either.", "Up to 8 eV, the mean ε₂ of the transitions between bands has a local peak of 38 at 1.2 eV. It is already over 1 at 0.3 eV, the lowest energy that is looked at, so no onset is given.", "At 633 nm, by axis, ε is 1.5 + 21i at 4° from a, 6.3 + 30i nearly perpendicular to the ab plane and 11 + 22i along b. Depending on the polarisation, the reflectance runs from 49 to 59%, a contrast of 11 points by the unrounded values.", "Between 0.5 and 5 eV, a small sphere of it in water absorbs with its most prominent peak at 3.12 eV, where its cross-section for each volume is 34 μm² per μm³ and ε is −0.42 + 7.4i for the polarisation that absorbs most. By 5 eV that cross-section has risen further, to 76. The sphere's plasmon needs ε₁ near −3.5 and a small ε₂.", "From 3.02 eV to 5.63 eV, ε₁ is negative for one polarisation and positive for another, and that is the widest of several such stretches. But to count as hyperbolic it has to be larger in size than ε₂ in both, and no such range is 0.05 eV wide. Within that stretch it comes nearest at 3.93 eV, where ε is −6.6 + 12i at 12° from c and 4.1 + 7.5i at 46° from a."]}, "run_times": {"this_property": ["r²SCAN+rVV10 single point with independent-particle optics (12 atoms, 168 k-points, 93 empty bands): 49 min on 16 vCPUs (AMD EPYC)."]}}